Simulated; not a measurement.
{"formula": "Na2UMo2O10", "space_group": "P2_12_12_1", "property": "relaxed structure and formation energy", "method": {"name": "r²SCAN", "program": "dft", "known_error": "On compounds of Pa to Cm in our tests, with or without rVV10, it missed over 50 measured formation enthalpies by 0.07 to 0.08 eV per atom and 147 volumes by 2.2% on average. Its competing phases and elements may have used any of our builds. Put on one zero, their energies agreed within 0.13 meV per atom in nine of ten, but about one magnetic run in fifty ended in another state."}, "notes": ["The values with spin–orbit coupling rest on a further run, with no atom moved. All the others leave it out. With Pa to Cm we haven't tested the coupling's effect on the formation energy against measurement, and it can differ much between functionals and between programs.", "The hull is built from a list of measured and predicted phases of these elements, in the same method. Most of those were relaxed by a learned potential and then loosely by DFT, which in a few left the potential's cell as it was.", "In our tests the cohesive energies of 22 transition metals missed by 0.4 eV per atom on average, and a compound carries its elements' errors in proportion.", "In our tests the cohesive energies of Th to Cm missed by up to 1 eV per atom.", "A label such as Na1 counts that element's sites, in the structure's order.", "The formation energy is relative to bcc Na, α-U, bcc Mo and O₂ molecules.", "Our list of phases has no other structure of this formula, so none was compared.", "Uranium has no stable isotope, so this crystal is radioactive.", "Where empty 5f levels set the gap, that in r²SCAN can be far narrower than a hybrid functional's, and we haven't tested it against measurement.", "With spin–orbit coupling a gap in r²SCAN is usually too narrow, so it needn't be nearer the real one than the gap without."], "caution": "Some of these results are doubtful; see the notes after them.", "values": {"formation_energy_eV_per_atom": -2.484, "energy_above_hull_meV_per_atom": 2, "cohesive_energy_eV_per_atom": 5.64, "band_gap_eV": 2.66, "gap_is_direct": true, "least_direct_gap_eV": 2.66, "density_g_per_cm3": 4.27, "volume_Å3_per_atom": 16.47, "magnetic_order": "none", "formation_energy_with_spin_orbit_eV_per_atom": -2.492, "band_gap_with_spin_orbit_eV": 2.45, "least_direct_gap_with_spin_orbit_eV": 2.47, "dimensions_of_bonding": 3, "is_polar": false, "nearest_neighbours_Å": {"Mo–O": 1.73, "U–O": 1.8, "Na–O": 2.31}, "neighbours": {"Na1": "7 O (5 at 2.34 to 2.47 and 2 at 2.96 to 3.08 Å) [1 more O at 3.60 Å]", "Na2": "5 O at 2.31 to 2.46 Å", "U": "7 O (2 at 1.80 to 1.81 and 5 at 2.33 to 2.43 Å, the nearest two 179° apart) [distorted UO₇ pentagonal bipyramid]", "Mo1 and Mo2": "4 O at 1.73 to 1.81 Å [MoO₄ tetrahedron]", "O1 and O2": "1 Mo at 1.79 to 1.80 Å, 1 Na at 2.41 to 2.44 Å and 1 U at 2.33 to 2.43 Å", "O3": "1 Mo at 1.73 Å and 1 Na at 2.34 Å", "O4 and O10": "1 Mo at 1.73 to 1.74 Å and 2 Na at 2.31 to 2.47 Å", "O5 and O8": "1 Mo at 1.77 Å and 1 U at 2.33 to 2.35 Å", "O6": "1 Mo at 1.81 Å, 1 U at 2.35 Å and 2 Na at 2.46 and 2.96 Å", "O7": "1 U at 1.80 Å and 1 Na at 2.37 Å", "O9": "1 U at 1.81 Å and 2 Na at 2.39 and 3.08 Å"}, "shortest_distances_of_other_pairs_Å": {"Na–Na": 3.34, "Na–Mo": 3.34, "Na–U": 3.66, "U–Mo": 3.67}, "lowest_mixture_of_other_formulas": [{"formula": "Na6U2Mo4O21", "space_group": "P-1", "share_of_atoms": 0.55, "formation_energy_eV_per_atom": -2.485, "structure_is_from": "the Materials Project"}, {"formula": "UMoO6", "space_group": "P2_1/c", "share_of_atoms": 0.267, "formation_energy_eV_per_atom": -2.682, "structure_is_from": "the Materials Project"}, {"formula": "Na2Mo2O7", "space_group": "Cmce", "share_of_atoms": 0.183, "formation_energy_eV_per_atom": -2.205, "structure_is_from": "the Materials Project"}], "energy_above_that_mixture_meV_per_atom": 2}, "measured": ["Measured at an unlisted temperature: a = 7.230 Å, b = 11.324 Å and c = 12.013 Å (Krivovichev et al., The Canadian Mineralogist, 2002; COD 9004670). The relaxed volume is 0.5% larger. In the measured cell, the relaxed fractional coordinates put every atom within 0.27 Å of its measured place.", "Measured: volume 16.39 Å³/atom (diffraction)."], "structure": {"cell": {"a": 7.181, "b": 11.442, "c": 12.029}, "sites": [["Na", "4a", 0.0694, 0.0499, 0.4246], ["Na", "4a", 0.0841, 0.561, 0.814], ["U", "4a", 0.1914, 0.7545, 0.2698], ["Mo", "4a", 0.0699, 0.3273, 0.5118], ["Mo", "4a", 0.1762, 0.7901, 0.5977], ["O", "4a", -0.012, 0.2065, 0.8238], ["O", "4a", 0.0059, 0.2552, 0.3843], ["O", "4a", 0.1114, 0.9112, 0.9381], ["O", "4a", 0.0963, 0.9321, 0.5848], ["O", "4a", 0.1082, 0.2111, 0.1689], ["O", "4a", 0.1232, 0.2139, 0.6119], ["O", "4a", 0.1483, 0.9077, 0.2897], ["O", "4a", 0.2113, 0.7299, 0.4633], ["O", "4a", 0.2365, 0.6006, 0.2481], ["O", "4a", 0.2339, 0.5871, 0.9856]], "relaxed_in": "r²SCAN", "before_relaxation": {"source": "a measured one from the Crystallography Open Database", "space_group": "P2_12_12_1", "cell": {"a": 7.23, "b": 11.324, "c": 12.013}, "sites": [["Na", "4a", 0.0822, 0.0517, 0.4298], ["Na", "4a", 0.0902, 0.5605, 0.8055], ["U", "4a", 0.1776, 0.7604, 0.2688], ["Mo", "4a", 0.0802, 0.3339, 0.5145], ["Mo", "4a", 0.1645, 0.7866, 0.5993], ["O", "4a", 0.01, 0.2051, 0.8273], ["O", "4a", 0.0156, 0.2628, 0.3865], ["O", "4a", 0.098, 0.9194, 0.9337], ["O", "4a", 0.105, 0.9348, 0.595], ["O", "4a", 0.1256, 0.231, 0.1719], ["O", "4a", 0.1318, 0.217, 0.6119], ["O", "4a", 0.147, 0.9156, 0.2847], ["O", "4a", 0.189, 0.7334, 0.4625], ["O", "4a", 0.21, 0.6035, 0.2512], ["O", "4a", 0.225, 0.5805, 0.9903]]}}, "notes_on_the_results": {"notes": ["DFT reaches this structure both by itself and after a learned potential has taken the relaxation's first steps. No distortion of lower symmetry was looked for, except any that an order of spins or orbitals brings, so the crystal may be unstable against one.", "Through its 7 O, Na1 shares a face with 1 Na, edges with 1 U and 1 Mo, and corners with 1 Na, 2 U and 3 Mo. Through its 5 O, Na2 shares a face with 1 Na, an edge with 1 U, and corners with 1 Na (Na–O–Na 118°), 1 U and 4 Mo. Through its 7 O, U shares edges with 2 Na, and corners with 3 Na and 5 Mo. Through its 4 O, Mo1 shares an edge with 1 Na, and corners with 4 Na and 2 U. Through its 4 O, Mo2 shares corners with 3 Na and 3 U.", "The relaxed crystal is itself among the listed phases, one from the Materials Project, and the Materials Project or the COD lists a sample in its space group.", "No moments survive from a start with parallel spins.", "The band gap is direct, at the zone-boundary point k = (0, 0, 0.5). The conduction bands are as low at Γ, to within 0.01 eV. Here k is in the reciprocal axes of the conventional cell.", "Its band edges weren't searched for again with spin–orbit coupling, so its gap with that may be too wide."]}, "run_times": {"relaxation_and_ground_state": ["The learned potential PET-OMat, first guess at the structure, which DFT may not use (60 atoms): 18 s on 4 vCPUs (AMD EPYC).", "r²SCAN single point, 4 runs (60 atoms): from 17 s (12 k-points) to 50 s (54 k-points) on 16 vCPUs (AMD EPYC), summing to 2.1 min.", "r²SCAN relaxation, 2 runs (60 atoms): 3.2 min (8 k-points, 8 steps) and 4.2 min (12 k-points, 7 steps) on 16 vCPUs (AMD EPYC).", "r²SCAN single point with band energies, 3 runs (60 atoms, 12 k-points): from 34 s (bands at 8 k-points) to 93 s (bands at 47 k-points) on 16 vCPUs (AMD EPYC), summing to 2.9 min.", "r²SCAN+SOC single point with band energies (60 atoms, 12 k-points, bands at 11 k-points): 1.8 min on 16 vCPUs (AMD EPYC).", "Together these used 3.8 vCPU-hours."]}}